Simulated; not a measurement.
{"formula": "GeSi", "space_group": "F-43m", "property": "point defect", "of": {"defect": "B on Si's site"}, "method": {"name": "DD-RSH-CAM supercell at one k-point, with the atoms held where r²SCAN left them after a search in PBEsol, and corrected for its size", "program": "VASP 6.6.1, with our DFT code for the band gap and the permittivities, and pydefect 0.10.1 for the correction", "known_error": "Four deep acceptors' levels were 0.4 to 1.2 eV deeper than measured."}, "notes": ["Charges from +1 to −1 were calculated, in a supercell of 54 atoms whose images lie 11.8 Å apart. There, at one mean-value k-point, away from Γ, VASP relaxed eight defect structures with PBEsol, and then, with r²SCAN, the best at each charge that the defect held. A relaxation stops, often at its first step in the second functional, once it is predicted to gain under 4 meV more in the first or 8 meV in the second, and that gain is counted. One that runs out of steps may have up to 50 meV left. The size correction (after Kumagai and Oba) uses a static permittivity of 13.0.", "Only the nearest neighbours are listed, so longer bonds may be left out.", "A shallow level's depth isn't the hybrid's own, since the model takes its mass and permittivity from the study in r²SCAN."], "caution": "Some of these results are doubtful; see the notes after them.", "values": {"host_band_gap_eV": 1.01, "stable_charges": [0, -1], "transition_levels": [{"charges": "0/-1", "above_valence_band_eV": 0.03, "below_conduction_band_eV": 0.97, "kind": "shallow acceptor"}]}, "structure": {"cell": {"a": 5.545}, "sites": [["Ge", "4a", 0, 0, 0], ["Si", "4c", 0.25, 0.25, 0.25]], "relaxed_in": "r²SCAN", "starting_structure": "a calculated one from the Materials Project"}, "ground_state": {"method": "r²SCAN", "program": "our DFT code", "energy_above_hull_meV_per_atom": 13, "magnetic_order": "none"}, "notes_on_the_results": {"notes": ["VASP then ran DD-RSH-CAM on two of the defect's structures and on the perfect cell, with the atoms held. Those are the states that were stable in r²SCAN or might become so, and the hybrid hasn't tested any other charge. The valence-band top is the perfect cell's highest level, moved by r²SCAN's step from its k-point to the true top, and the gap of 1.0 eV is DD-RSH-CAM's by our DFT code. DD-RSH-CAM's share of exact exchange falls from 100% at short range to 8% at long range, which is the inverse of the crystal's electronic permittivity, and is half way between at 0.4 Å.", "As the Fermi level rises through the gap, the defect's charge goes from 0 to −1. (0/−1) is shallow: no deeper state of its hole was found, and a hydrogen-like model with a calculated band mass of 0.4 free-electron masses binds it by roughly 0.032 eV. No positive state was found to be stable in the gap.", "Counting from the valence-band top, the study from r²SCAN's energies, in HSE06's gap of 1.1 eV, has (0/−1) shallow, about 0.032 eV from the valence-band top by a hydrogen-like model.", "At a charge of −1, it has 4 Ge at 2.15 Å, where Si had 4 Ge at 2.40 Å.", "In DD-RSH-CAM some of the charge is in a band at a charge of 0, so that state is left out.", "These further numbers aren't settled. A state at a charge of 0 isn't counted, since some of the charge is in a band. If it is counted, then by DD-RSH-CAM's own states, at 0 and −1, (0/−1) lies 0.17 eV above the valence-band top. The energy of so spread a hole depends on the cell. At its one k-point, the perfect crystal's highest filled level lies 0.18 eV below the valence-band top, and the hole gains up to 0.14 eV by exchange with itself.", "Another form of this crystal is 5 meV per atom lower, so this one may be unstable to a distortion that this supercell can't hold.", "The remaining notes are on the crystal's structure and ground state.", "At its size, the gap in r²SCAN is typically 20 to 40% too narrow, by our tests, and can be under half the real one."]}, "run_times": {"this_property": ["Our DFT code, r²SCAN DFPT permittivity and Born charges with their ground state (2 atoms, 7×7×7 k-mesh, 10×10×10 k-mesh for the density and further k-points of its own for the field's response): 20 s on 4 vCPUs (Intel Xeon Platinum 8488C).", "Our DFT code, RPA@r²SCAN dielectric matrix at one q-point with its ground state (2 atoms, 2×2×2 k-mesh, 383 empty bands, 150 eV screening cutoff): 2 s on 4 vCPUs (AMD EPYC).", "Our DFT code, DD-RSH-CAM single point (2 atoms, 7×7×7 k-mesh): 4 s on 16 vCPUs (AMD EPYC).", "Our DFT code, DD-RSH-CAM's screened stand-in single point with band energies (2 atoms, 7×7×7 k-mesh, bands at 2 k-points): 17 s on 16 vCPUs (AMD EPYC).", "Our DFT code, r²SCAN single point (2 atoms, 6×6×6 k-mesh): 2 s on 4 vCPUs (AMD EPYC 9R05).", "Our DFT code, HSE06 single point with band energies (2 atoms, 7×7×7 k-mesh, bands at 2 k-points): 6 s on 16 vCPUs (AMD EPYC).", "Our DFT code, r²SCAN single point with band energies (2 atoms, 432 k-points, bands at 4 k-points): 3 s on 4 vCPUs (Intel Xeon 6975P-C).", "Our DFT code, r²SCAN DFPT Γ-point phonons, permittivity and Born charges with their ground state (2 atoms, 7×7×7 k-mesh, 10×10×10 k-mesh for the density and further k-points of its own for the field's response): 12 s on 4 vCPUs (Intel Xeon 6975P-C).", "pydefect, finite-size charge corrections, 8 runs: 2 to 3 s each on 4 vCPUs (AMD EPYC), summing to 17 s.", "Its runs, timed or not, include those on the perfect crystal, and the semilocal search for the defect's structures."]}}